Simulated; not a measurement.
{"formula": "Hf4Ir7Ga6", "space_group": "Im-3m", "property": "optical response and colour of a metal", "method": {"name": "r²SCAN", "program": "dft", "known_error": "In our tests on 21 metals, its reflectance near 633 nm missed the measured one by 4 percentage points in the median, but by 19 to 28 in copper, TiN and AuAl₂, and in an earlier test by 38 in VN."}, "notes": ["The spectrum is that of independent particles, without local fields or spin–orbit coupling. The free electrons' damping isn't calculated, but taken as 0.1 eV. The transitions between bands are smeared by 0.1 eV, and their lifetimes, which would smooth peaks and dips, are left out.", "A reflectance is a flat surface's at normal incidence, and the colour is that of its mirror reflection in daylight. They and ε are means over polarisations. The film is free-standing and has that mean ε, and the sunlight is AM1.5G. The sphere is far smaller than the wavelength, and a value for a range is a mean over photon energy.", "The lowest plasmon is taken as the first energy at which ε₁ rises through zero with an ε₂ under 2, or under 5 if that zero is sharp. The strongest peak of energy loss can lie far higher. Over 8 eV ε₁ often grazes zero, so the plasmon can be many eV wide, and another zero could have counted. Its energy hasn't been tested against measurement."], "values": {"unscreened_plasma_energy_of_free_electrons_eV": 2.08, "lowest_plasmon_eV": 20.9, "interband_onset_eV": null, "reflectance_percent": {"450 nm": 57, "550 nm": 54, "633 nm": 52, "650 nm": 50}, "permittivity_at_633_nm": {"ε1": 29, "ε2": 20}, "interband_ε2": {"0.5 eV": 37, "0.75 eV": 23, "1 eV": 23, "1.25 eV": 17, "1.5 eV": 15, "2 eV": 23, "3 eV": 25, "5 eV": 10}, "colour_CIELAB": {"L*": 79, "a*": 1, "b*": -3, "C*": 3}, "sunlight_absorbed_by_an_opaque_piece_percent": 49, "daylight_through_a_10_nm_film_percent": 14, "absorption_of_a_small_sphere_in_water_um2_per_um3": {"400 to 700 nm": 7.0, "700 to 1350 nm": 3.5}, "mean_interband_ε2_from_800_to_2500_nm": 22}, "structure": {"cell": {"a": 8.147}, "sites": [["Hf", "8c", 0.25, 0.25, 0.25], ["Ir", "2a", 0, 0, 0], ["Ir", "12d", 0.25, 0, 0.5], ["Ga", "12e", 0.3068, 0, 0]], "relaxed_in": "r²SCAN", "starting_structure": "a calculated one from the Alexandria database"}, "ground_state": {"method": "r²SCAN", "program": "dft", "energy_above_hull_meV_per_atom": 48, "magnetic_order": "none"}, "notes_on_the_results": {"notes": ["The mean ε₁ first rises through zero at 0.28 eV, but with an ε₂ of 41 that is too damped to count as a plasmon. The lowest zero that is sharp, or has little loss, is the plasmon at 20.90 eV.", "Up to 8 eV, the mean ε₂ of the transitions between bands has local peaks of 38 at 0.5 eV and 30 at 2.7 eV. It is already over 1 at 0.3 eV, the lowest energy that is looked at, so no onset is given. A clear window, in which it stays under 1 just above the plasmon, is looked for only where the plasmon lies under 5 eV.", "Between 0.5 and 5 eV, a small sphere of it in water absorbs with its most prominent peak at 1.52 eV, where its cross-section for each volume is 4.3 μm² per μm³ and ε is 15 + 15i. By 5 eV that cross-section has risen further, to 50. The sphere's plasmon needs ε₁ near −3.5 and a small ε₂."]}, "run_times": {"this_property": ["r²SCAN single point with independent-particle optics (17 atoms, 6×6×6 k-mesh, 290 bands, k·p interpolation between the k-points): 3.2 min on 4 vCPUs (Intel Xeon)."]}}